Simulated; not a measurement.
{"formula": "PdPt2", "space_group": "I4/mmm", "property": "optical response and colour of a metal", "method": {"name": "r²SCAN", "program": "dft", "known_error": "In our tests on 21 metals, its reflectance near 633 nm missed the measured one by 4 percentage points in the median, but by 19 to 28 in copper, TiN and AuAl₂, and in an earlier test by 38 in VN."}, "notes": ["The spectrum is that of independent particles, without local fields or spin–orbit coupling. The free electrons' damping isn't calculated, but taken as 0.1 eV. The transitions between bands are smeared by 0.1 eV, and their lifetimes, which would smooth peaks and dips, are left out.", "A reflectance is a flat surface's at normal incidence, and the colour is that of its mirror reflection in daylight. They and ε are means over polarisations. The film is free-standing and has that mean ε, and the sunlight is AM1.5G. The sphere is far smaller than the wavelength, and a value for a range is a mean over photon energy.", "These are the figures of the magnetic order that is given, and can change much with that order. The plasma energy and colour can be far off if the moments are false.", "The lowest plasmon is taken as the first energy at which ε₁ rises through zero with an ε₂ under 2, or under 5 if that zero is sharp.", "The remaining notes are on the crystal's structure and ground state.", "Another structure of this formula, one from our own calculations in space group P-1, lies 12 meV per atom below the crystal."], "caution": "The crystal's structure or ground state is in some doubt; see the notes after the results.", "structure": {"cell": {"a": 2.773, "c": 11.834}, "sites": [["Pd", "2a", 0, 0, 0], ["Pt", "4e", 0, 0, 0.3337]], "relaxed_in": "r²SCAN", "starting_structure": "a calculated one from the Alexandria database"}, "values": {"unscreened_plasma_energy_of_free_electrons_eV": 7.64, "least_unscreened_plasma_energy_over_polarisations_eV": 7.51, "polarisation_of_plasmon_and_onset": "none, as they are those of the mean ε", "lowest_plasmon_eV": null, "interband_onset_eV": null, "reflectance_percent": {"450 nm": 70, "550 nm": 76, "633 nm": 79, "650 nm": 79}, "permittivity_at_633_nm": {"ε1": -24, "ε2": 21}, "interband_ε2": {"0.5 eV": 98, "0.75 eV": 64, "1 eV": 47, "1.25 eV": 38, "1.5 eV": 31, "2 eV": 20, "3 eV": 11, "5 eV": 4.4}, "plasmonic_quality_−ε1/ε2_at_633_nm": 1.1, "colour_CIELAB": {"L*": 90, "a*": 0, "b*": 4, "C*": 4}, "sunlight_absorbed_by_an_opaque_piece_percent": 21, "daylight_through_a_10_nm_film_percent": 19, "width_of_hyperbolic_range_eV": 0.0, "absorption_of_a_small_sphere_in_water_um2_per_um3": {"400 to 700 nm": 12, "700 to 1350 nm": 2.1}, "mean_interband_ε2_from_800_to_2500_nm": 52}, "ground_state": {"method": "r²SCAN", "program": "dft", "energy_above_hull_meV_per_atom": 14, "magnetic_order": "ferromagnetic"}, "notes_on_the_results": {"notes": ["The free electrons' plasma energy is 7.64 eV (7.7 across c and 7.5 along c). The mean ε₁ first rises through zero at 6.85 eV, but with an ε₂ of 3.5 that is too damped to count as a plasmon. With such a loss a zero counts only if its width is under a fifth of its energy, and this one's width is more than that energy. The mean ε has no plasmon up to 24 eV.", "The mean ε₂ of the transitions between bands is already over 1 at 0.3 eV, the lowest energy that is looked at, so no onset is given.", "The absorption of a small sphere of it in water has no strong, clear peak between 0.5 and 5 eV, but rises to 120 μm² per μm³ by 5 eV. The sphere's plasmon needs ε₁ near −3.5 and a small ε₂.", "The remaining notes are on the crystal's structure and ground state.", "DFT often gives a metal weak moments that the real one lacks, so this one's may not be real.", "The moments vanish in a run with spin–orbit coupling, so the magnetic order that is given may exist only without it."]}, "run_times": {"this_property": ["r²SCAN single point with independent-particle optics (3 atoms, 4,608 k-points, 30 empty bands, spin-polarised): 9.7 min on 4 vCPUs (AMD EPYC)."]}}